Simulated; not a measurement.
{"formula": "V6Mo2Mn", "space_group": "C2/m", "property": "Bader charges", "method": {"name": "r²SCAN, with Bader's analysis of the density", "program": "our DFT code", "known_error": "In our tests on over 100 crystals, our DFT code's and VASP's mean charges of an element differed by 0.01 e in the median, and by about 0.3 e at most, in perchlorates, where our DFT code's match a calculation with all the electrons."}, "notes": ["Sites are numbered by element in the order of the structure's list, and are given only where an element's atoms differ by 0.05 e or more.", "A Bader charge is not an oxidation state: in a salt it's usually smaller, and in an alloy it also counts how the atoms share the space.", "Our own script averages the atoms' charges, and gives any maximum of the density on a bond between two like atoms of a non-metal or metalloid to those atoms.", "Electrons between the atoms, as in an electride, count as an atom's unless the density has a maximum there.", "The remaining notes are on the crystal's structure and ground state.", "r²SCAN can give a metal moments that are too large, or that the real one lacks, and can choose the wrong order."], "structure": {"cell": {"a": 8.822, "b": 4.327, "c": 7.725, "beta": 124.45}, "sites": [["V", "4i", 0.0042, 0, 0.6705], ["V", "4i", 0.331, 0, 0.1077], ["V", "4i", 0.3361, 0, 0.4476], ["Mo", "4i", 0.3322, 0, 0.7747], ["Mn", "2a", 0, 0, 0]], "relaxed_in": "r²SCAN", "starting_structure": "a calculated one from the Alexandria database"}, "values": {"mean_charges_e": {"V": 0.38, "Mo": -0.85, "Mn": -0.56}, "charges_of_unlike_sites_e": {"V1": 0.38, "V2": 0.42, "V3": 0.32}, "mean_basin_volumes_Å3": {"V": 11.8, "Mo": 18.3, "Mn": 14.1}}, "ground_state": {"method": "r²SCAN", "program": "our DFT code", "energy_above_hull_meV_per_atom": 62, "magnetic_order": "antiferromagnetic"}, "run_times": {"this_property": ["Our DFT code, r²SCAN single point with Bader charges (18 atoms, 384 k-points, spin-polarised): 1.9 min on 16 vCPUs (AMD EPYC)."]}}